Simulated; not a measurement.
{"series": "Ions by the loss of Et from MH2Et, in the gas", "what_changes": "the central atom, M", "about": "These values are gathered from the members' own records, and the series may have further members that aren't given here. A pair of members is compared in the methods that have both. The methods disagree on it if two put it in opposite orders, each by more than any stated margin, and it's otherwise too close to tell if one is within that margin. Signs are counted likewise. A percentage is null where the mean size is within the margin. Agreement between methods doesn't show that they're right.", "quantities": [{"quantity": "the threshold at 0 K of dissociative attachment, with the electron on what is lost, in eV", "methods_and_checks": ["A threshold is the least energy that an electron has to bring for the parts at rest, with no barrier or resonance calculated, and a negative one means that the step gives out energy. Single points in PySCF, in a triple-zeta basis with diffuse functions (quadruple zeta for CCSD(T)), on ωB97X-D3(BJ) structures, with a shared spin–orbit shift and, unless the value is vertical, zero-point energy. A member may never have been made. Each ion has the lowest form that any start reached. Other isomers weren't searched for, and may lie lower. Thresholds of attachment aren't checked against measurements."], "members": [{"member": "e⁻ + BH2Et → BH2 + C2H5⁻", "ωB97M-V": 4.65, "PBE0-D3(BJ)": 4.62, "r²SCAN-D4": 4.46, "B2GP-PLYP-D3(BJ)": 4.58, "CCSD(T)": 4.55}, {"member": "e⁻ + AlH2Et → AlH2 + C2H5⁻", "ωB97M-V": 3.57, "PBE0-D3(BJ)": 3.46, "r²SCAN-D4": 3.37, "B2GP-PLYP-D3(BJ)": 3.52, "CCSD(T)": 3.48}, {"member": "e⁻ + GaH2Et → GaH2 + C2H5⁻", "ωB97M-V": 3.24, "PBE0-D3(BJ)": 3.28, "r²SCAN-D4": 3.18, "B2GP-PLYP-D3(BJ)": 3.33, "CCSD(T)": 3.27}, {"member": "e⁻ + InH2Et → InH2 + C2H5⁻", "ωB97M-V": 2.75, "PBE0-D3(BJ)": 2.77, "r²SCAN-D4": 2.64, "B2GP-PLYP-D3(BJ)": 2.82, "CCSD(T)": 2.75}, {"member": "e⁻ + SiH2Et → SiH2 + C2H5⁻", "ωB97M-V": 2.72, "PBE0-D3(BJ)": 3.11, "r²SCAN-D4": 3.15, "B2GP-PLYP-D3(BJ)": 2.96, "CCSD(T)": 2.79}, {"member": "e⁻ + GeH2Et → GeH2 + C2H5⁻", "ωB97M-V": 2.17, "PBE0-D3(BJ)": 2.44, "r²SCAN-D4": 2.45, "B2GP-PLYP-D3(BJ)": 2.36, "CCSD(T)": 2.23}, {"member": "e⁻ + SnH2Et → SnH2 + C2H5⁻", "ωB97M-V": 1.79, "PBE0-D3(BJ)": 1.95, "r²SCAN-D4": 1.94, "B2GP-PLYP-D3(BJ)": 1.86, "CCSD(T)": 1.77}, {"member": "e⁻ + PH2Et → PH2 + C2H5⁻", "ωB97M-V": 3.21, "PBE0-D3(BJ)": 3.24, "r²SCAN-D4": 3.08, "B2GP-PLYP-D3(BJ)": 3.19, "CCSD(T)": 3.14}, {"member": "e⁻ + AsH2Et → AsH2 + C2H5⁻", "ωB97M-V": 2.79, "PBE0-D3(BJ)": 2.89, "r²SCAN-D4": 2.77, "B2GP-PLYP-D3(BJ)": 2.85, "CCSD(T)": 2.77}, {"member": "e⁻ + SbH2Et → SbH2 + C2H5⁻", "ωB97M-V": 2.49, "PBE0-D3(BJ)": 2.59, "r²SCAN-D4": 2.46, "B2GP-PLYP-D3(BJ)": 2.55, "CCSD(T)": 2.47}], "agreement": {"margin": 0.05, "all methods": {"on_each_member's_sign": {"agree": 10, "disagree": 0}, "on_each_pair's_order": {"agree": 38, "disagree": 2, "too_close_to_tell": 5}}, "PBE0-D3(BJ) against ωB97M-V": {"on_each_member's_sign": {"agree": 10, "disagree": 0}, "on_each_pair's_order": {"agree": 41, "disagree": 1, "too_close_to_tell": 3}, "mean_difference": 0.097, "mean_absolute_difference_as_percent_of_the_mean_size": 4.3, "mean_absolute_difference_in_changes_between_members_as_percent_of_their_mean_size": 18.6}, "r²SCAN-D4 against ωB97M-V": {"on_each_member's_sign": {"agree": 10, "disagree": 0}, "on_each_pair's_order": {"agree": 38, "disagree": 2, "too_close_to_tell": 5}, "mean_difference": 0.012, "mean_absolute_difference_as_percent_of_the_mean_size": 5.4, "mean_absolute_difference_in_changes_between_members_as_percent_of_their_mean_size": 26.1}, "B2GP-PLYP-D3(BJ) against ωB97M-V": {"on_each_member's_sign": {"agree": 10, "disagree": 0}, "on_each_pair's_order": {"agree": 41, "disagree": 1, "too_close_to_tell": 3}, "mean_difference": 0.064, "mean_absolute_difference_as_percent_of_the_mean_size": 3.1, "mean_absolute_difference_in_changes_between_members_as_percent_of_their_mean_size": 12.4}, "CCSD(T) against ωB97M-V": {"on_each_member's_sign": {"agree": 10, "disagree": 0}, "on_each_pair's_order": {"agree": 41, "disagree": 0, "too_close_to_tell": 4}, "mean_difference": -0.016, "mean_absolute_difference_as_percent_of_the_mean_size": 1.6, "mean_absolute_difference_in_changes_between_members_as_percent_of_their_mean_size": 7.7}}}, {"quantity": "the threshold at 0 K of dissociative ionisation, in eV", "methods_and_checks": ["A threshold is the least energy that an electron has to bring for the parts at rest, with no barrier or resonance calculated, and a negative one means that the step gives out energy. Single points in PySCF, in a triple-zeta basis with diffuse functions (quadruple zeta for CCSD(T)), on ωB97X-D3(BJ) structures, with a shared spin–orbit shift and, unless the value is vertical, zero-point energy. A member may never have been made. Each ion has the lowest form that any start reached. Other isomers weren't searched for, and may lie lower. The check that follows covers only the members that are marked as within it. On 16 measured thresholds of dissociative ionisation (of halomethanes, three hydrides and three carbonyls), ωB97M-V is off by a mean of 0.25 eV (2.1%), which passes the limit of 3% that was set beforehand, as do its trends."], "members": [{"member": "e⁻ + BH2Et → BH2⁺ + C2H5 + 2 e⁻", "ωB97M-V": 12.57, "PBE0-D3(BJ)": 12.66, "r²SCAN-D4": 12.57, "B2GP-PLYP-D3(BJ)": 12.45, "CCSD(T)": 12.54}, {"member": "e⁻ + AlH2Et → AlH2⁺ + C2H5 + 2 e⁻", "ωB97M-V": 10.29, "PBE0-D3(BJ)": 10.29, "r²SCAN-D4": 10.22, "B2GP-PLYP-D3(BJ)": 10.24, "CCSD(T)": 10.35}, {"member": "e⁻ + GaH2Et → GaH2⁺ + C2H5 + 2 e⁻", "ωB97M-V": 9.95, "PBE0-D3(BJ)": 9.93, "r²SCAN-D4": 9.9, "B2GP-PLYP-D3(BJ)": 9.94, "CCSD(T)": 10.05}, {"member": "e⁻ + InH2Et → InH2⁺ + C2H5 + 2 e⁻", "ωB97M-V": 9.17, "PBE0-D3(BJ)": 9.08, "r²SCAN-D4": 9.0, "B2GP-PLYP-D3(BJ)": 9.12, "CCSD(T)": 9.21}, {"member": "e⁻ + SiH2Et → SiH2⁺ + C2H5 + 2 e⁻", "ωB97M-V": 11.52, "PBE0-D3(BJ)": 11.66, "r²SCAN-D4": 11.59, "B2GP-PLYP-D3(BJ)": 11.52, "CCSD(T)": 11.67}, {"member": "e⁻ + GeH2Et → GeH2⁺ (as loosely held pieces) + C2H5 + 2 e⁻", "note": "GeH2⁺ has 2 stretched or broken Ge–H bonds (2.19 Å) and 1 new H–H contact at a bonding distance (0.77 Å). Without the long bonds, its pieces are Ge (Hirshfeld charge +0.82) and H2 (Hirshfeld charge +0.18). So this value isn't comparable with an intact ion's.", "ωB97M-V": 10.67, "PBE0-D3(BJ)": 10.85, "r²SCAN-D4": 10.91, "B2GP-PLYP-D3(BJ)": 10.77, "CCSD(T)": 10.9}, {"member": "e⁻ + SnH2Et → SnH2⁺ (as loosely held pieces) + C2H5 + 2 e⁻", "note": "SnH2⁺ has 2 stretched or broken Sn–H bonds (2.47 Å) and 1 new H–H contact at a bonding distance (0.76 Å). Without the long bonds, its pieces are Sn (Hirshfeld charge +0.86) and H2 (Hirshfeld charge +0.14). So this value isn't comparable with an intact ion's.", "ωB97M-V": 9.26, "PBE0-D3(BJ)": 9.31, "r²SCAN-D4": 9.32, "B2GP-PLYP-D3(BJ)": 9.14, "CCSD(T)": 9.3}, {"member": "e⁻ + PH2Et → PH2⁺ + C2H5 + 2 e⁻", "ωB97M-V": 12.65, "PBE0-D3(BJ)": 12.84, "r²SCAN-D4": 12.8, "B2GP-PLYP-D3(BJ)": 12.64, "CCSD(T)": 12.71}, {"member": "e⁻ + AsH2Et → AsH2⁺ + C2H5 + 2 e⁻", "ωB97M-V": 11.85, "PBE0-D3(BJ)": 12.0, "r²SCAN-D4": 12.0, "B2GP-PLYP-D3(BJ)": 11.86, "CCSD(T)": 11.89}, {"member": "e⁻ + SbH2Et → SbH2⁺ + C2H5 + 2 e⁻", "ωB97M-V": 10.88, "PBE0-D3(BJ)": 10.94, "r²SCAN-D4": 10.9, "B2GP-PLYP-D3(BJ)": 10.82, "CCSD(T)": 10.84}], "agreement": {"margin": 0.05, "all methods": {"on_each_member's_sign": {"agree": 10, "disagree": 0}, "on_each_pair's_order": {"agree": 43, "disagree": 1, "too_close_to_tell": 1}}, "PBE0-D3(BJ) against ωB97M-V": {"on_each_member's_sign": {"agree": 10, "disagree": 0}, "on_each_pair's_order": {"agree": 45, "disagree": 0}, "mean_difference": 0.075, "mean_absolute_difference_as_percent_of_the_mean_size": 0.9, "mean_absolute_difference_in_changes_between_members_as_percent_of_their_mean_size": 7.3}, "r²SCAN-D4 against ωB97M-V": {"on_each_member's_sign": {"agree": 10, "disagree": 0}, "on_each_pair's_order": {"agree": 44, "disagree": 0, "too_close_to_tell": 1}, "mean_difference": 0.04, "mean_absolute_difference_as_percent_of_the_mean_size": 0.9, "mean_absolute_difference_in_changes_between_members_as_percent_of_their_mean_size": 9.5}, "B2GP-PLYP-D3(BJ) against ωB97M-V": {"on_each_member's_sign": {"agree": 10, "disagree": 0}, "on_each_pair's_order": {"agree": 43, "disagree": 0, "too_close_to_tell": 2}, "mean_difference": -0.031, "mean_absolute_difference_as_percent_of_the_mean_size": 0.5, "mean_absolute_difference_in_changes_between_members_as_percent_of_their_mean_size": 4.9}, "CCSD(T) against ωB97M-V": {"on_each_member's_sign": {"agree": 10, "disagree": 0}, "on_each_pair's_order": {"agree": 44, "disagree": 1}, "mean_difference": 0.065, "mean_absolute_difference_as_percent_of_the_mean_size": 0.7, "mean_absolute_difference_in_changes_between_members_as_percent_of_their_mean_size": 6.0}}}, {"quantity": "the threshold at 0 K of dissociative attachment, with the electron on what remains, in eV", "methods_and_checks": ["A threshold is the least energy that an electron has to bring for the parts at rest, with no barrier or resonance calculated, and a negative one means that the step gives out energy. Single points in PySCF, in a triple-zeta basis with diffuse functions (quadruple zeta for CCSD(T)), on ωB97X-D3(BJ) structures, with a shared spin–orbit shift and, unless the value is vertical, zero-point energy. A member may never have been made. Each ion has the lowest form that any start reached. Other isomers weren't searched for, and may lie lower. Thresholds of attachment aren't checked against measurements."], "members": [{"member": "e⁻ + BH2Et → BH2⁻ + C2H5", "note": "The singlet of BH2⁻ lies too close to its triplet to be sure of its spin.", "ωB97M-V": 4.14, "PBE0-D3(BJ)": 3.83, "r²SCAN-D4": 3.53, "B2GP-PLYP-D3(BJ)": 4.1, "CCSD(T)": 4.07}, {"member": "e⁻ + AlH2Et → AlH2⁻ + C2H5", "ωB97M-V": 2.21, "PBE0-D3(BJ)": 2.08, "r²SCAN-D4": 2.0, "B2GP-PLYP-D3(BJ)": 2.26, "CCSD(T)": 2.14}, {"member": "e⁻ + GaH2Et → GaH2⁻ + C2H5", "ωB97M-V": 1.81, "PBE0-D3(BJ)": 1.77, "r²SCAN-D4": 1.64, "B2GP-PLYP-D3(BJ)": 1.91, "CCSD(T)": 1.86}, {"member": "e⁻ + InH2Et → InH2⁻ + C2H5", "ωB97M-V": 1.15, "PBE0-D3(BJ)": 1.06, "r²SCAN-D4": 0.9, "B2GP-PLYP-D3(BJ)": 1.15, "CCSD(T)": 1.12}, {"member": "e⁻ + SiH2Et → SiH2⁻ + C2H5", "ωB97M-V": 1.5, "PBE0-D3(BJ)": 1.48, "r²SCAN-D4": 1.34, "B2GP-PLYP-D3(BJ)": 1.59, "CCSD(T)": 1.5}, {"member": "e⁻ + GeH2Et → GeH2⁻ + C2H5", "ωB97M-V": 0.92, "PBE0-D3(BJ)": 0.89, "r²SCAN-D4": 0.71, "B2GP-PLYP-D3(BJ)": 1.0, "CCSD(T)": 0.95}, {"member": "e⁻ + SnH2Et → SnH2⁻ + C2H5", "ωB97M-V": 0.41, "PBE0-D3(BJ)": 0.33, "r²SCAN-D4": 0.16, "B2GP-PLYP-D3(BJ)": 0.41, "CCSD(T)": 0.38}, {"member": "e⁻ + PH2Et → PH2⁻ + C2H5", "ωB97M-V": 1.74, "PBE0-D3(BJ)": 1.7, "r²SCAN-D4": 1.52, "B2GP-PLYP-D3(BJ)": 1.74, "CCSD(T)": 1.7}, {"member": "e⁻ + AsH2Et → AsH2⁻ + C2H5", "ωB97M-V": 1.36, "PBE0-D3(BJ)": 1.34, "r²SCAN-D4": 1.17, "B2GP-PLYP-D3(BJ)": 1.38, "CCSD(T)": 1.32}, {"member": "e⁻ + SbH2Et → SbH2⁻ + C2H5", "ωB97M-V": 0.93, "PBE0-D3(BJ)": 0.9, "r²SCAN-D4": 0.75, "B2GP-PLYP-D3(BJ)": 0.97, "CCSD(T)": 0.91}], "agreement": {"margin": 0.05, "all methods": {"on_each_member's_sign": {"agree": 10, "disagree": 0}, "on_each_pair's_order": {"agree": 44, "disagree": 0, "too_close_to_tell": 1}}, "PBE0-D3(BJ) against ωB97M-V": {"on_each_member's_sign": {"agree": 10, "disagree": 0}, "on_each_pair's_order": {"agree": 44, "disagree": 0, "too_close_to_tell": 1}, "mean_difference": -0.079, "mean_absolute_difference_as_percent_of_the_mean_size": 4.9, "mean_absolute_difference_in_changes_between_members_as_percent_of_their_mean_size": 7.8}, "r²SCAN-D4 against ωB97M-V": {"on_each_member's_sign": {"agree": 10, "disagree": 0}, "on_each_pair's_order": {"agree": 44, "disagree": 0, "too_close_to_tell": 1}, "mean_difference": -0.245, "mean_absolute_difference_as_percent_of_the_mean_size": 15.2, "mean_absolute_difference_in_changes_between_members_as_percent_of_their_mean_size": 10.3}, "B2GP-PLYP-D3(BJ) against ωB97M-V": {"on_each_member's_sign": {"agree": 10, "disagree": 0}, "on_each_pair's_order": {"agree": 44, "disagree": 0, "too_close_to_tell": 1}, "mean_difference": 0.034, "mean_absolute_difference_as_percent_of_the_mean_size": 2.6, "mean_absolute_difference_in_changes_between_members_as_percent_of_their_mean_size": 5.0}, "CCSD(T) against ωB97M-V": {"on_each_member's_sign": {"agree": 10, "disagree": 0}, "on_each_pair's_order": {"agree": 44, "disagree": 0, "too_close_to_tell": 1}, "mean_difference": -0.022, "mean_absolute_difference_as_percent_of_the_mean_size": 2.4, "mean_absolute_difference_in_changes_between_members_as_percent_of_their_mean_size": 4.2}}}]}